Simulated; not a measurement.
{"formula": "Ag2CdSiSe2S2", "space_group": "Fmm2", "property": "Seebeck coefficient against doping and temperature", "of": {"carriers": "holes"}, "method": {"name": "Boltzmann equation at a constant relaxation time, on r²SCAN's bands with spin–orbit coupling", "program": "The DFT code and BoltzTraP2 26.3.1", "known_error": "In our tests on 18 doped crystals with gaps under 1 eV in r²SCAN, it missed 76 measured coefficients by 24 μV/K in the median, and nine in ten by under 100."}, "notes": ["BoltzTraP2 interpolated the bands from 220 k-points that symmetry leaves distinct, and misses further points near the edges by about 1 meV.", "Each mass is that of one parabolic band with as many holes and the same conductivity or Seebeck coefficient. Those are of the holes alone, and count the undoped crystal's own among them.", "While one sign of carrier conducts, the coefficient depends on how the relaxation time changes with energy, and not on its length. The second set of values has scattering in proportion to the density of states, which in doped crystals missed measurements by more, nearly always falling short, and sometimes had the wrong sign.", "The highest power factor is sought among the dopings of 10¹⁷ to 10²¹ per cm³ that give the coefficient the carriers' own sign, and leave the Fermi level within 0.5 eV of the gap.", "Doping only moves the Fermi level in the static crystal's bands, which is crude at 10²¹ per cm³. Phonon drag and polarons are left out, and whether the crystal can be so doped or so heated isn't calculated.", "The remaining notes are on the crystal's structure and ground state.", "r²SCAN puts Cu's and Ag's filled d levels too high, so such a compound's gap is typically 0.6 to 1.1 eV too narrow, and can close."], "caution": "Some of these results are doubtful; see the notes after them.", "structure": {"cell": {"a": 7.944, "b": 8.165, "c": 11.811}, "sites": [["Ag", "8b", 0.25, 0.25, 0], ["Cd", "4a", 0, 0, 0.2357], ["Si", "4a", 0, 0, 0.7329], ["Se", "8c", 0, 0.2212, 0.8516], ["S", "8d", 0.2168, 0, 0.6246]], "relaxed_in": "r²SCAN", "starting_structure": "a calculated one from the Open Quantum Materials Database"}, "values": {"net_doping_per_cm3": [1e+18, 1e+19, 1e+20, 1e+21], "seebeck_coefficient_microvolt_per_K": {"300 K": [550, 354, 174, 55], "600 K": [649, 452, 259, 100], "900 K": [568, 506, 312, 134]}, "seebeck_coefficient_with_scattering_by_density_of_states_microvolt_per_K": {"300 K": [479, 284, 119, 9], "600 K": [580, 385, 196, 41], "900 K": [-374, 398, 245, 73]}, "seebeck_coefficient_by_axis_microvolt_per_K": {"a": {"300 K": [552, 356, 176, 59], "600 K": [653, 455, 263, 100], "900 K": [641, 506, 311, 128]}, "b": {"300 K": [550, 354, 171, 24], "600 K": [632, 434, 239, 74], "900 K": [450, 487, 295, 128]}, "c": {"300 K": [504, 308, 131, 141], "600 K": [692, 497, 321, 200], "900 K": [96, 598, 419, 238]}}, "conductivity_over_relaxation_time_1e18_per_ohm_m_s": {"300 K": [0.031, 0.31, 3.0, 23], "600 K": [0.027, 0.27, 2.6, 21], "900 K": [0.025, 0.23, 2.2, 19]}, "conductivity_over_relaxation_time_by_axis_1e18_per_ohm_m_s": {"a": {"300 K": [0.07, 0.69, 6.6, 54], "600 K": [0.061, 0.6, 5.9, 49], "900 K": [0.055, 0.52, 5.1, 43]}, "b": {"300 K": [0.022, 0.22, 2.1, 12], "600 K": [0.018, 0.18, 1.7, 11], "900 K": [0.017, 0.14, 1.3, 9.7]}, "c": {"300 K": [0.0026, 0.025, 0.19, 1.9], "600 K": [0.0019, 0.019, 0.19, 2.5], "900 K": [0.0044, 0.024, 0.24, 3.0]}}, "undoped_seebeck_coefficient_microvolt_per_K": {"600 K": -543, "900 K": -375}, "undoped_seebeck_coefficient_with_scattering_by_density_of_states_microvolt_per_K": {"600 K": -787, "900 K": -521}, "undoped_seebeck_coefficient_by_axis_microvolt_per_K": {"a": {"600 K": -261, "900 K": -175}, "b": {"600 K": -665, "900 K": -470}, "c": {"600 K": -826, "900 K": -558}}, "undoped_conductivity_over_relaxation_time_1e18_per_ohm_m_s": {"600 K": 0.00053, "900 K": 0.021}, "undoped_conductivity_over_relaxation_time_by_axis_1e18_per_ohm_m_s": {"a": {"600 K": 0.00064, "900 K": 0.025}, "b": {"600 K": 0.00057, "900 K": 0.022}, "c": {"600 K": 0.00039, "900 K": 0.015}}, "undoped_carriers_of_each_sign_per_cm3": {"600 K": 3100000000000000.0, "900 K": 1.3e+17}, "fermi_level_below_the_valence_band_top_eV": {"300 K": [-0.1, -0.04, 0.04, 0.19], "600 K": [-0.26, -0.14, -0.01, 0.17], "900 K": [-0.45, -0.27, -0.09, 0.14]}, "conductivity_mass_in_electron_masses": {"300 K": [0.9, 0.9, 0.95, 1.2], "600 K": [1.1, 1.1, 1.1, 1.3], "900 K": [1.2, 1.2, 1.3, 1.5]}, "seebeck_mass_in_electron_masses": {"300 K": [1.6, 1.6, 1.6, 1.9], "600 K": [1.7, 1.7, 1.7, 1.8], "900 K": [1.7, 1.7, 1.7, 1.7]}, "highest_power_factor_over_relaxation_time_1e10_W_per_m_K2_s": {"300 K": 9.3, "600 K": 23, "900 K": 35}, "doping_at_that_power_factor_per_cm3": {"300 K": 2e+20, "600 K": 4e+20, "900 K": 7e+20}, "seebeck_coefficient_at_that_power_factor_microvolt_per_K": {"300 K": 140, "600 K": 148, "900 K": 164}, "gap_of_these_bands_eV": 0.95}, "ground_state": {"method": "r²SCAN", "program": "dft", "energy_above_hull_meV_per_atom": 38, "magnetic_order": "none"}, "notes_on_the_results": {"notes": ["The undoped crystal's own electrons and holes change the coefficient by 10 μV/K or more up to 10¹⁸ per cm³ at 900 K, and the second set's often at heavier doping and lower temperature too. Those values hang on the gap, and on giving electrons and holes the same relaxation time. r²SCAN usually makes a gap too narrow. HSE06 gives these bands a gap of 1.54 eV.", "The bands have a gap of 0.95 eV, against a gap of 0.95 eV without spin–orbit coupling.", "Within 0.3 eV of their top, the valence bands have maxima at the zone-boundary point k = (1, 0, 0) (one valley), at Γ (one valley, 0.17 eV lower) and at Γ (one valley, 0.30 eV lower). Here k is in the reciprocal axes of the conventional cell. Valleys with a barrier of under 15 meV between them count as one.", "The undoped values hang on the gap, and the coefficient above all on the assumption that electrons and holes have the same relaxation time. At 600 K they hold only for a perfect crystal, since a real one's defects can outnumber so few carriers. At 600 K the coefficient can be tens of μV/K off, since the sums count no state over 18 kT from the Fermi level. At 300 K the gap is too wide for the sums to give them.", "The values without an axis are for grains of all orientations side by side. It can conduct under 5% as well along c as it does at best, so the coefficient there is of little use, and a few carriers of the other sign can set it."]}, "run_times": {"this_property": ["r²SCAN+SOC single point with band energies, 4 runs (8 atoms, 96 k-points): from 15 s (bands at 13 k-points) to 25 s (bands at 71 k-points) on 16 vCPUs (AMD EPYC), summing to 80 s.", "BoltzTraP2, band interpolation and Boltzmann transport (8 atoms, 8 bands, 220 irreducible k-points): 10 s on 4 vCPUs (AMD EPYC).", "BoltzTraP2, band interpolation and search for valleys (8 atoms, 8 bands, 220 irreducible k-points): 9 s on 4 vCPUs (AMD EPYC).", "Together these used 23 vCPU-minutes."]}}